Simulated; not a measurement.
{"property": "capture of carriers at a defect's level", "host": "monoclinic HfO₂", "formula": "HfO2", "space_group": "P2_1/c", "defect": "Rh on a site of Hf", "symbol": "Rh_Hf", "level": "(-4/-5)", "series": ["Capture at the levels of Rh_Hf in monoclinic HfO₂", "Capture at the (-4/-5) level of Rh_Hf in monoclinic HfO₂, alone and with a neighbouring defect", "Capture at the (-4/-5) level of defects on a site of Hf in monoclinic HfO₂", "Capture at the (-4/-5) level of Rh on a cation's site, in several hosts"], "method": "Every value is calculated by DFT, and not measured, in our plane-wave PAW DFT code. Each is under its method's name: the screened hybrid HSE06; DD-r²SCAN, which is r²SCAN with a share of 1/ε∞ = 0.22 of unscreened exact exchange; the middle-range hybrid HISS; or plain r²SCAN, whose gap is too narrow. The cell has 144 sites, on r²SCAN's lattice, with one mean-value k-point and smooth cutoffs centred on 510 eV (HSE06 and HISS) and 540 eV (DD-r²SCAN and r²SCAN). Each charge's start came from a search of many sites, shapes and spins in r²SCAN and HSE06. HSE06 relaxed those starts. To find two states that a downhill path joins, one charge's structure is then given the other charge and relaxed. Each method relaxed both states at those spins, and followed each along the line through the minima, with closed shells kept unpolarised. Lower electronic states were searched for at both minima's structures, and not at the other points. The points take a looser SCF tolerance than the default, which moved a test's energy by under 0.2 meV. Where the carrier leaves its orbital on the defect, the difference of the two curves is extended as a straight line. Levels have Kumagai and Oba's correction (Phys. Rev. B 89, 195205), and count from that method's own band edges. The ions beyond the cell are added, as a second vibration that a point charge displaces, to the relaxation energies, Huang–Rhys factors, light, barriers and cross-sections. Cross-sections follow Alkauskas, Yan and Van de Walle (Phys. Rev. B 90, 075202), on each method's anharmonic curves. All take HSE06's electron–phonon coupling with the bands within 26 meV of the edge, uncorrected for the cell's charge, and a point charge's Sommerfeld factor at HSE06's harmonic mean mass. That analysis is by our own code. There is no spin–orbit coupling, dispersion term, vibrational entropy or narrowing of the gap by vibrations.", "lab_check": {"result": "This kind missed most of the marks that were set before it was compared with measurements. Only its levels passed. The figures are HSE06's, mostly for Si, Ge and GaN, and no gate oxide or silicon nitride was checked.", "levels": "Passed in HSE06 and DD-r²SCAN, and missed in the other two. 55 of 57 were found, and missed by 0.13 eV on average (10% of the gap), and by up to 0.67. DD-r²SCAN's missed by 0.13, HISS's by 0.18 and r²SCAN's by 0.28. Differences within a host missed by 0.14 eV, which is 90% of their mean size, though those over 0.2 eV had the right sign in 93% of pairs. The only three in oxides (Ga₂O₃ and ZnO) were all about 0.4 eV too shallow (34 to 71% of their depth). HSE06's gaps of GaN and AlN are 8% too narrow, and the other hybrids' 5 to 16% too wide. Oxides' gaps may be further off.", "relaxation_energies": "Missed. 20 were too large by 0.17 eV on average (53% of the measured mean), as an offset and not a factor, and the other hybrids' were larger still. In GaN about 0.07 eV of that comes from how the measured ones are defined. Changes within a host were good to 28%, and those over 0.1 eV had the right sign in 96% of pairs. Ten phonon energies were 37% too low, largely as they leave out the ions beyond the cell.", "light": "Missed. All 16 energies were too low, by 0.45 eV on average (17%; DD-r²SCAN's missed by 12% and HISS's by 11%) and by up to 1.3 in ZnO, though changes over 0.2 eV within a host all had the right sign. Ten widths in GaN were within 11% on average, but their order was unreliable.", "cross_sections": "Missed badly. 30 of 44 got a value. The 16 that release under three times their relaxation energy were off by a median factor of 10, and by up to 10⁵. The other 14 were off by a median factor of about 6,000, and by up to 10¹⁰ or more, nearly all too low, as were all 7 at attractive centres.", "barriers": "Missed. The cross-sections' own had a value for only 11, which missed by 0.02 eV on average, or as much as their size. Of the 16 classical barriers on the curves, 8 were under 0.1 eV, and the rest were 0.12 to 2.3 eV. So a high barrier or a small cross-section here doesn't show that the real capture is slow."}, "known_error": "A random sample, of 69 levels of 25 defects, was repeated in HSE06 in a cell about twice as large, at one k-point. In gaps over 2 eV the levels moved by 0.3% of the gap on average, the relaxation energies by 1.5% of their mean and the barriers by 5% of theirs. In narrower gaps those were 1.3%, 7% and 27%, the last mostly in a few cases. Cross-sections typically moved under twofold, but at worst by over 10⁵ (in Ge). By the later, fuller set of those repeats, about one in nine distances between the minima, and one in seven Huang–Rhys factors, moved by 10% or more. Searching 26 crossings in all coordinates changed their barriers by about 20% of their mean, and lowered 5 by over 0.1 eV. In a small cell, VASP's HSE06 repeated 172 sums of the two relaxation energies to 0.3% of their mean in the wider gaps, and to 0.5% in the narrower. In one more it ended in another electronic state, and was 55% higher. A barrier that rests on an extended curve is rough. Searching 47 defects again, with three times the random moves, found a state that was over 0.1 eV lower at 5 of their 154 stable charges (3%), all in oxides.", "definitions": "Q is the mass-weighted distance along the straight line from the higher charge's minimum (x = 0) to the lower's (x = 1). A charge's relaxation energy is its energy at the other's structure above its own minimum. Its phonon energy is from the cell's curvature along Q about that minimum, and its Huang–Rhys factor counts the phonons in its relaxation. A barrier on the curves is the least classical energy at which the two states meet, with the carrier at its band's edge. Tunnelling or a crossing off the line can make a real activation energy far lower, and a repulsive centre's field adds to it. Marcus's is (released − λ)²/4λ, for the mean relaxation energy λ, where the two are within twofold. A capture is inverted if it releases more than the final charge's relaxation energy. Light's energies are vertical ones, between the level and that band's edge. They're given where they lie in the gap and both charges keep the carrier on the defect, and don't show that it glows. A width is at half height, for a Gaussian. It takes one vibration along the line for all those in the cell, and so is narrower than they would give wherever soft and stiff ones both take part. A cross-section is for direct capture by many phonons alone, into one final structure, and is the coefficient over √(3kT/m), with the density-of-states mass. It leaves out capture through excited or hydrogen-like states, other vibrations, Auger capture and light, so a real one can be far larger. The carrier is taken to be in its band, though many oxides trap holes by themselves. A host's atom between the sites, with an empty site beside it, has sometimes just swung aside by about 1 Å, with its bonds whole. A small v is a vacancy.", "notes_with_values_in_HSE06_unless_they_name_another_method": ["In this host HSE06 traps a hole with no defect, about 0.11 eV from its band's edge. So a defect binds one only by as much as its level is deeper than that.", "Some of these results are doubtful; see the notes after them."], "band_gap_eV": {"HSE06": 5.72, "DD-r²SCAN": 6.58, "HISS": 6.58, "r²SCAN": 4.59}, "level_above_valence_band_eV": {"HSE06": 5.06, "DD-r²SCAN": 5.66, "HISS": 5.99, "r²SCAN": 4.15}, "distance_between_the_minima_u½Å": {"HSE06": 5.05, "DD-r²SCAN": 4.64, "HISS": 4.52, "r²SCAN": 4.92}, "longest_move_of_an_atom_Å": {"HSE06": 0.37, "DD-r²SCAN": 0.38, "HISS": 0.37, "r²SCAN": 0.37}, "part_of_each_relaxation_energy_from_ions_beyond_the_cell_eV": 0.28, "states": [{"charge": -4, "net_spin_μB": 1, "structure_in_HSE06": "One O lies between the sites, with 3 Hf at 2.01 to 2.42 Å, 1 Rh at 2.08 Å and 2 O at 2.36 to 2.57 Å. One Rh lies 0.99 Å from a 3-fold site of O, with 4 O at 2.06 to 2.64 Å and 2 Hf at 2.57 to 2.74 Å. A 7-fold site of Hf is empty, 2.71 Å from the O and 1.27 Å from the Rh. Those two atoms are 2.08 Å apart.", "relaxation_energy_eV": {"HSE06": 1.06, "DD-r²SCAN": 1.12, "HISS": 1.16, "r²SCAN": 0.99}, "phonon_energy_meV": {"HSE06": 19, "DD-r²SCAN": 21, "HISS": 22, "r²SCAN": 19}, "Huang_Rhys_factor": {"HSE06": 44.0, "DD-r²SCAN": 43.0, "HISS": 43.0, "r²SCAN": 40.0}}, {"charge": -5, "net_spin_μB": 0, "structure_in_HSE06": "One O lies between the sites, with 3 Hf at 1.99 to 2.64 Å, 1 Rh at 2.02 Å and 2 O at 2.37 to 2.55 Å. One Rh lies 0.99 Å from a 3-fold site of O, with 2 O at 2.02 to 2.04 Å and 2 Hf at 2.51 to 2.64 Å. A 7-fold site of Hf is empty, 2.63 Å from the O and 1.51 Å from the Rh. Those two atoms are 2.02 Å apart.", "relaxation_energy_eV": {"HSE06": 1.31, "DD-r²SCAN": 1.38, "HISS": 1.36, "r²SCAN": 1.23}, "phonon_energy_meV": {"HSE06": 19, "DD-r²SCAN": 21, "HISS": 21, "r²SCAN": 19}, "Huang_Rhys_factor": {"HSE06": 58.0, "DD-r²SCAN": 55.0, "HISS": 54.0, "r²SCAN": 54.0}}], "electron_capture": {"reaction": "Rh_Hf(-4) + e⁻ → Rh_Hf(-5)", "centre": "repulsive", "energy_released_eV": {"HSE06": 0.66, "DD-r²SCAN": 0.92, "HISS": 0.59, "r²SCAN": 0.44}, "barrier_on_the_curves_eV": {"HSE06": 0.09, "DD-r²SCAN": 0.04}, "Marcus's_barrier_eV": {"HSE06": 0.06, "DD-r²SCAN": 0.02, "HISS": 0.09, "r²SCAN": 0.1}, "absorbed_light_that_frees_the_carrier_eV": {"HSE06": 1.71, "DD-r²SCAN": 2.04, "HISS": 1.75, "r²SCAN": 1.42}, "doubts_on_the_cross_section": "A point charge overstates the repulsion of so heavy or weakly screened a carrier.", "direct_multiphonon_cross_section_at_300_K_cm²": {"HSE06": 1.5e-23, "DD-r²SCAN": 7.6e-23, "HISS": 4e-24, "r²SCAN": 2e-24}, "its_range_among_the_hybrids_in_decades": 1.3, "in_HSE06": {"coupling_eV_per_u½Å": 0.0065, "coupling_taken_at": "Rh_Hf(-5)", "Sommerfeld_factor_at_300_K": 1.7e-07, "coefficient_at_300_K_cm³_per_s": 1.4e-16, "cross_section_cm²": {"150 K": "under 1e-24", "450 K": 2.6e-22}, "its_activation_energy_near_300_K_eV": 0.2}}, "hole_capture": {"reaction": "Rh_Hf(-5) + h⁺ → Rh_Hf(-4)", "centre": "attractive", "energy_released_eV": {"HSE06": 5.06, "DD-r²SCAN": 5.66, "HISS": 5.99, "r²SCAN": 4.15}, "barrier_on_the_curves_eV": {"HSE06": "over 2.5", "DD-r²SCAN": "over 2.5", "HISS": "over 2.5", "r²SCAN": "over 2.5"}, "Marcus's_barrier_eV": {"HSE06": "over 2.5", "DD-r²SCAN": "over 2.5", "HISS": "over 2.5", "r²SCAN": 2.09}, "emitted_light_eV": {"HSE06": 4.01, "DD-r²SCAN": 4.54, "HISS": 4.83, "r²SCAN": 3.16}, "its_width_at_0_K_eV": {"HSE06": 0.42, "DD-r²SCAN": 0.42, "HISS": 0.43, "r²SCAN": 0.41}, "doubts_on_the_cross_section": "In HSE06 the capture releases over three times its relaxation energy, where one vibration gives far too little, and other routes usually take over. An attractive centre often captures much faster through its hydrogen-like states.", "direct_multiphonon_cross_section_at_300_K_cm²": {"HSE06": "under 1e-24", "DD-r²SCAN": "under 1e-24", "HISS": "under 1e-24", "r²SCAN": "under 1e-24"}, "in_HSE06": {"coupling_eV_per_u½Å": 0.025, "coupling_taken_at": "Rh_Hf(-4)", "Sommerfeld_factor_at_300_K": 75.0}}, "agreement_between_methods": {"the_level_lies": {"in the gap's upper half": "HSE06, DD-r²SCAN, HISS and r²SCAN"}, "the_lower_barrier_on_the_curves_is": {"the electron's": "HSE06, DD-r²SCAN, HISS and r²SCAN"}, "the_electron's_capture_is": {"not inverted": "HSE06, DD-r²SCAN, HISS and r²SCAN"}, "the_hole's_capture_is": {"inverted": "HSE06, DD-r²SCAN, HISS and r²SCAN"}, "range_of_λ_among_the_hybrids_as_percent_of_its_mean": 6}, "atoms_in_HSE06": {"orbital_that_takes_the_carrier": "By Löwdin's projections at x = 0.5 and one k-point, which can make like atoms differ, it has 67% on Rh1 (mostly d), and 2% on the half of the atoms that is furthest from the defect.", "bonds_and_near_distances_that_change_most_Å_from_-4_to_-5": ["O3–Rh1 2.371 → 2.773", "Hf3–O1 2.419 → 2.645", "Hf2–O12 2.399 → 2.575", "Hf2–O13 2.240 → 2.348", "Hf1–Rh1 2.740 → 2.637", "Hf4–O14 2.300 → 2.386"], "columns": "atom | place at x = 0, in Å from the defect's middle | move to x = 1, in Å | moments at x = 0 and 1, in μB | Bader charges likewise", "nearest_atoms": ["O1 | 0.55 -1.26 0.72 | 0.05 0.08 -0.14 | 0.00 0.00 | -1.27 -1.24", "Rh1 | 0.32 0.44 -0.45 | 0.22 0.01 -0.17 | 0.79 0.00 | 0.20 -0.23", "Hf1 | 1.93 -1.77 -0.66 | 0.04 0.00 -0.09 | 0.02 0.00 | 2.63 2.56", "O2 | 0.33 2.40 -1.08 | -0.03 0.03 0.03 | 0.01 0.00 | -1.28 -1.29", "O3 | -0.06 1.58 1.59 | -0.10 -0.03 0.23 | 0.07 0.00 | -1.28 -1.30", "Hf2 | 1.48 0.36 1.84 | -0.07 0.03 -0.11 | 0.01 0.00 | 2.61 2.56", "O4 | -1.60 -0.77 -1.81 | 0.02 -0.01 -0.02 | 0.00 0.00 | -1.37 -1.37", "O5 | 0.26 -0.80 3.02 | 0.06 -0.14 -0.09 | 0.00 0.00 | -1.34 -1.34", "Hf3 | -1.12 -2.08 2.26 | -0.06 -0.04 0.03 | 0.00 0.00 | 2.77 2.76", "O6 | -2.65 2.05 0.86 | -0.01 0.03 0.02 | 0.00 0.00 | -1.37 -1.37", "O7 | -2.16 -0.85 1.01 | 0.02 0.00 0.00 | 0.00 0.00 | -1.35 -1.35", "O8 | -2.13 1.98 -2.05 | -0.01 0.00 0.00 | 0.00 0.00 | -1.37 -1.37", "O9 | 0.35 -3.04 -1.14 | 0.00 0.00 -0.01 | 0.00 0.00 | -1.36 -1.36", "O10 | 3.19 -0.71 0.93 | 0.05 -0.01 0.00 | 0.00 0.00 | -1.43 -1.43", "O11 | 1.24 -1.11 -2.58 | 0.15 -0.25 -0.23 | 0.05 0.00 | -1.37 -1.37", "Hf4 | 2.44 0.38 -3.28 | -0.06 -0.02 0.07 | 0.01 0.00 | 2.74 2.68", "O12 | 2.75 -0.71 3.58 | 0.03 -0.01 0.03 | 0.00 0.00 | -1.42 -1.41", "O13 | 2.26 1.84 3.33 | 0.00 0.01 0.03 | 0.00 0.00 | -1.42 -1.42", "O14 | 3.57 1.93 -4.55 | 0.00 0.02 0.02 | 0.00 0.00 | -1.42 -1.42"]}, "curves_in_HSE06": {"columns": "x | Q in u½Å | the cell's energy in eV above its own minimum, of Rh_Hf(-4) | of Rh_Hf(-5). Brackets mark a point that the curve leaves out, as one charge's electrons are changing their state there or before it, and a dash one that wasn't obtained.", "points": ["-1.37 | -6.94 | 2.615 | –", "-1.03 | -5.22 | 1.416 | (3.534)", "-0.70 | -3.54 | 0.619 | (2.691)", "-0.37 | -1.87 | 0.164 | 1.866", "0.00 | 0.00 | 0.000 | 1.029", "0.25 | 1.26 | 0.065 | 0.588", "0.50 | 2.53 | 0.241 | 0.265", "0.75 | 3.79 | 0.480 | 0.067", "1.00 | 5.05 | 0.772 | 0.000", "1.36 | 6.88 | 1.371 | 0.146", "1.73 | 8.74 | 2.268 | 0.610", "2.10 | 10.59 | 3.485 | 1.411", "2.47 | 12.49 | 5.102 | 2.610"]}, "host_crystal": {"primitive_cell_Å": ["5.1136 0.0000 -0.0068", "0.0000 5.1816 0.0000", "-0.8647 0.0000 5.2237"], "supercell_matrix": [[-1, 2, -1], [1, 2, 1], [2, -1, -1]], "nearest_image_Å": 12.4, "means_over_directions_in_r²SCAN": {"optical_permittivity": 4.55, "static_permittivity": 17.6, "mean_longitudinal_optical_phonon_meV": 83}, "masses_of_one_band_and_valley_in_HSE06": {"electron": {"density_of_states": 1.6, "harmonic_mean": 1.3}, "hole": {"density_of_states": 3.1, "harmonic_mean": 2.7}}}, "notes_on_the_results": {"notes_with_values_in_HSE06_unless_they_name_another_method": ["Rh_Hf(-4) is never the lowest charge (a negative U), by at least 0.30 eV: -3 and -5 are equal at 5.36 eV from the valence band's edge."]}, "run_times": ["HSE06 relaxation and search for lower electronic states in our DFT code, 3 runs (144 atoms): 38 to 42 s each on one H200.", "HSE06 in our DFT code: both charges' relaxations, the points of both curves, and the searches for lower electronic states (144 atoms): 286 s on one H200.", "HSE06 relaxation of the perfect supercell, and band edges in the primitive cell, in our DFT code (144 atoms): 19 s on one H200.", "HSE06 electron–phonon couplings with the band edges in our DFT code (144 atoms): 172 s on one H200.", "DD-r²SCAN in our DFT code: both charges' relaxations, the points of both curves, and the searches for lower electronic states (144 atoms): 415 s on one H200.", "DD-r²SCAN relaxation of the perfect supercell, and band edges in the primitive cell, in our DFT code (144 atoms): 17 s on one H200.", "HISS in our DFT code: both charges' relaxations, the points of both curves, and the searches for lower electronic states (144 atoms): 405 s on one H200.", "HISS relaxation of the perfect supercell, and band edges in the primitive cell, in our DFT code (144 atoms): 49 s on one H200.", "r²SCAN in our DFT code: both charges' relaxations, the points of both curves, and the searches for lower electronic states (144 atoms): 1,443 s on 32 vCPUs (AMD EPYC).", "r²SCAN relaxation of the perfect supercell, and band edges in the primitive cell, in our DFT code (144 atoms): 20 s on 32 vCPUs (AMD EPYC)."]}